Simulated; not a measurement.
{"formula": "Rb2CoCrS4", "space_group": "Fddd", "property": "relaxed structure and formation energy", "method": {"name": "r²SCAN+rVV10", "program": "dft"}, "notes": ["A learned potential took the relaxation's first steps, and DFT finished it. No distortion of lower symmetry was looked for, except any that an order of spins or orbitals brings, so the crystal may be unstable against one.", "The hull is built from a list of measured and predicted phases of these elements, in the same method. Most of those were relaxed by a learned potential and then loosely by DFT, which in a few left the potential's cell as it was.", "In our tests the cohesive energies of 22 transition metals missed by 0.4 eV per atom on average, and a compound carries its elements' errors in proportion.", "Our list of phases has no other structure of this formula, so none was compared.", "r²SCAN's large moments can open a gap in a chalcogenide or pnictide of Fe, Co or Ni that is really a metal, as FeSe is, though a real gap may also be over twice as wide.", "r²SCAN+rVV10 can choose the wrong magnetic order, or give one to a crystal that really has none."], "caution": "Some of these results are doubtful; see the notes after them.", "values": {"formation_energy_eV_per_atom": -1.03, "energy_above_hull_meV_per_atom": 19, "cohesive_energy_eV_per_atom": 3.87, "band_gap_eV": 0.23, "gap_is_direct": false, "least_direct_gap_eV": 0.29, "density_g_per_cm3": 3.33, "volume_Å3_per_atom": 25.56, "magnetic_order": "ferrimagnetic", "kind_of_order_is_decided_in_this_method": false, "net_moment_μB_per_formula_unit": 1.0, "dimensions_of_bonding": 3, "is_polar": false, "nearest_neighbours_Å": {"Cr–S": 2.17, "Co–S": 2.23, "Rb–S": 3.37}, "neighbours": {"Rb": "8 S at 3.37 to 3.57 Å", "Co": "4 S at 2.23 Å and 2 Cr at 2.68 Å [CoS₄ tetrahedron, angles 103 to 114°]", "Cr": "4 S at 2.17 Å and 2 Co at 2.68 Å [CrS₄ tetrahedron]", "S": "1 Cr at 2.17 Å, 1 Co at 2.23 Å (Cr–S–Co 75°) and 4 Rb at 3.37 to 3.57 Å"}, "shortest_distances_of_other_pairs_Å": {"Rb–Co": 3.91, "Rb–Cr": 3.91}, "lowest_mixture_of_other_formulas": [{"formula": "Rb4CrS4", "space_group": "P-43n", "share_of_atoms": 0.375, "formation_energy_eV_per_atom": -1.259, "structure_is_by_analogy": true}, {"formula": "RbCrS2", "space_group": "R-3m", "share_of_atoms": 0.333, "formation_energy_eV_per_atom": -1.242, "structure_is_by_analogy": true}, {"formula": "Co3S4", "space_group": "Fd-3m", "share_of_atoms": 0.292, "formation_energy_eV_per_atom": -0.559, "structure_is_from": "the Materials Project"}], "energy_above_that_mixture_meV_per_atom": 19}, "structure": {"origin_choice": 2, "cell": {"a": 5.364, "b": 13.087, "c": 23.301}, "sites": [["Rb", "16g", 0.125, 0.125, 0.4469], ["Co", "8a", 0.125, 0.125, 0.125], ["Cr", "8b", 0.125, 0.125, 0.625], ["S", "32h", 0.1165, 0.2818, 0.9285]], "relaxed_in": "r²SCAN+rVV10", "before_relaxation": {"source": "a calculated one from the Alexandria database", "space_group": "Fddd", "origin_choice": 2, "cell": {"a": 5.362, "b": 13.42, "c": 23.934}, "sites": [["Rb", "16g", 0.125, 0.125, 0.4484], ["Co", "8a", 0.125, 0.125, 0.125], ["Cr", "8b", 0.125, 0.125, 0.625], ["S", "32h", 0.1183, 0.2835, 0.9258]]}}, "notes_on_the_results": {"notes": ["Through its 4 S, Co shares edges with 2 Cr. Through its 4 S, Cr shares edges with 2 Co. That count leaves out Rb.", "The formation energy is relative to bcc Rb, ferromagnetic fcc Co (lower in r²SCAN+rVV10 than its usual form), antiferromagnetic bcc Cr and orthorhombic S₈.", "The relaxed crystal is itself among the listed phases, one from Alexandria.", "The magnetic order is undecided, since the lowest states are too close to rank with confidence.", "The band gap is indirect, from a point near k = (0.4, 0.25, 0) to the zone-boundary point k = (0, 0, 1). Both edges of the gap belong to the minority spin. The least direct gap within one spin lies at a point near k = (0.4, 0, 0). Here k is in the reciprocal axes of the conventional cell."], "on_the_method": {"known_error": "On compounds with a large volume per atom in our tests, it missed measured formation enthalpies by 0.06 eV per atom and volumes by 1.7% on average. Its competing phases and elements may have used any of our builds. Put on one zero, their energies agreed within 0.13 meV per atom in nine of ten, but about one magnetic run in fifty ended in another state."}}, "run_times": {"relaxation_and_ground_state": ["The learned potential PET-OMat, first guess at the structure, which DFT may not use (16 atoms): 8 s on 4 vCPUs (AMD EPYC).", "r²SCAN+rVV10 single point, 8 runs (16 atoms): from 17 s to 74 s (both of those: 40 k-points, spin-polarised, light settings) on 4 vCPUs (Intel Xeon), summing to 5.1 min.", "r²SCAN+rVV10 single point, 20 runs (spin-polarised): from 9 s (16 atoms, 80 k-points, light settings) to 2.7 min (32 atoms, 80 k-points) on 16 vCPUs, summing to 14 min.", "r²SCAN+rVV10 relaxation (16 atoms, 48 k-points, spin-polarised, 5 steps): 92 s on 16 vCPUs (AMD EPYC).", "r²SCAN+rVV10 relaxation, 3 runs (spin-polarised): from 42 s (16 atoms, 160 k-points, 5 steps) to 1.8 min (32 atoms, 24 k-points, 8 steps) on 16 vCPUs (Intel Xeon), summing to 4.1 min.", "r²SCAN+rVV10 single point with band energies, 2 runs (16 atoms, 160 k-points, spin-polarised): 40 s (bands at 20 k-points) and 53 s (bands at 75 k-points) on 16 vCPUs (Intel Xeon).", "Together these used 6.0 vCPU-hours."]}}